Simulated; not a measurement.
{"material": "amorphous Si₆₈Ca₂₆Mg₆ oxide", "family": "silicate glasses and oxynitrides", "design": {"base": "Si", "second": "Mg", "second_percent": 6, "third": "Ca", "third_percent": 26, "fourth": null, "fourth_percent": 0, "nitrogen": 0}, "nominal_atomic_percent": {"Ca": 9.7, "Mg": 2.24, "O": 62.69, "Si": 25.37}, "method": "One cell of this glass, which learned potentials quenched from the melt and DFT then relaxed. One cell's values scatter about the glass's. Springs kept the hot anions from pairing. So fast a quench leaves more disorder than a real glass has, and the composition may really crystallise or unmix. VASP then calculated the cells in r²SCAN+rVV10 at one k-point, without spin. A learned potential proposes how the ions follow a strain or a field, and directions in which it slides are pinned. That can leave one cell's modulus a fifth too high. The moduli are Voigt's averages, an upper bound. Neighbours are counted within 1.32 times the cation's usual distance to its three nearest anions, and their means are over the cations. The mean bond length averages each kind of bond's median. The formation energy is from the elements' crystals and molecules, with no correction. The electrons' responses are plain r²SCAN's. The spectrum is of independent electrons on a finer mesh, with the empty bands raised by HSE06's shift. Tauc's line is fitted where α is 30,000 to 200,000 per cm, and no gap is given where it ends well below the cells' lowest transitions. The index is at 633 nm, from ε∞ in a finite field, with that spectrum's dispersion.", "check_against_measurements": {"summary": "Against measurements on dense films and bulk glasses of oxides and oxynitrides, this method's mean error, and its root-mean-square error in a change, were: density 1% low and 5% (45 cases); Young's modulus 18% low and 21% (29 cases); index 1% high and 3% (34 cases); dielectric constant κ 3% low and 37% (76 cases); Tauc gap 13% low and 23% (31 cases, and 1 with no value). Over amorphous materials of all sorts, they were 1% high and 2% for 50 bond lengths, and 1% high and 13% for 53 coordination numbers. No formation energy or thermal conductivity was compared.", "properties": {"density": {"bar": "met", "least_change_taken_as_resolved": "12%"}, "Young's modulus": {"bar": "missed, with an error in a change of 21% (23% among films), against a bar of 11% and 64% for predicting no change", "least_change_taken_as_resolved": "26%"}, "refractive index": {"bar": "missed, with an error in a change of 4.1% among films, against a bar of 3.5% and 19% for predicting no change", "least_change_taken_as_resolved": "7%"}, "dielectric constant κ": {"bar": "missed, with an error in a change of 37% (45% among films), against a bar of 15% and 90% for predicting no change", "least_change_taken_as_resolved": "57%"}, "Tauc gap": {"bar": "missed, with an error in a change of 23%, against a bar of 9% and 39% for predicting no change", "least_change_taken_as_resolved": "26%"}, "mean bond length": {"bar": "missed, with an error in a change of 2.7% among films, against a bar of 2% and 22% for predicting no change", "least_change_taken_as_resolved": "4%"}, "mean coordination number": {"bar": "missed, with an error in a change of 13% (15% among films), against a bar of 10% and 69% for predicting no change", "least_change_taken_as_resolved": "17%"}}}, "atoms_in_the_cell": {"Ca": 10, "Mg": 2, "O": 64, "Si": 26}, "density_g_per_cm3": 2.526, "youngs_modulus_gpa": 70.044, "mean_coordination": 4.632, "mean_bond_length_angstrom": 1.917, "formation_energy_ev_per_atom": -3.082, "static_dielectric_constant": 6.376, "refractive_index": 1.554, "tauc_gap_ev": 6.69, "bulk_modulus_gpa": 40.126, "shear_modulus_gpa": 28.966, "electronic_dielectric_constant": 2.381, "hse06_gap_between_levels_at_gamma_ev": 5.752, "failures": [], "structure_from_the_learned_potential": {"cubic_cell_side_angstrom": 11.346, "positions_angstrom": {"Ca": [[9.42, 0.245, 2.938], [8.841, 4.826, 3.779], [5.131, 10.59, 9.89], [2.554, 4.771, 8.5], [2.399, 1.081, 7.978], [0.923, 2.876, 5.327], [11.068, 2.658, 1.243], [5.187, 11.331, 2.143], [8.722, 1.988, 6.612], [8.215, 4.168, 10.127]], "Mg": [[7.733, 0.785, 0.077], [11.217, 5.68, 7.32]], "O": [[1.349, 6.413, 3.787], [4.87, 11.153, 4.777], [8.402, 8.777, 8.811], [2.512, 10.051, 4.948], [10.085, 4.565, 0.05], [0.894, 0.085, 0.12], [7.83, 3.797, 5.449], [4.54, 8.932, 6.1], [0.723, 1.827, 3.255], [11.123, 1.987, 7.085], [0.854, 4.734, 1.65], [6.154, 9.065, 3.885], [1.417, 5.087, 6.181], [2.29, 7.569, 5.918], [7.302, 7.334, 6.412], [9.194, 2.898, 8.621], [0.267, 4.097, 8.557], [8.8, 11.04, 7.59], [3.581, 10.844, 0.679], [3.396, 1.693, 10.417], [9.248, 9.015, 5.841], [6.003, 5.086, 6.934], [2.584, 1.215, 5.748], [7.771, 6.159, 8.69], [6.244, 2.488, 6.956], [6.894, 3.823, 2.446], [11.302, 1.709, 9.766], [5.235, 3.634, 4.777], [11.012, 4.392, 4.088], [3.663, 8.631, 9.552], [4.683, 5.058, 2.55], [9.782, 0.754, 0.483], [5.714, 0.894, 0.027], [0.461, 6.682, 11.191], [8.234, 7.191, 10.993], [4.755, 0.611, 8.15], [2.901, 3.301, 3.472], [7.827, 2.725, 0.316], [8.461, 9.635, 2.668], [3.845, 5.911, 9.919], [7.526, 10.902, 9.96], [0.949, 8.786, 9.759], [5.448, 7.285, 8.289], [10.215, 6.998, 9.195], [2.319, 9.621, 7.528], [3.673, 2.983, 7.736], [3.571, 5.561, 4.813], [5.638, 2.78, 9.499], [8.905, 0.256, 5.112], [9.248, 2.748, 2.655], [1.231, 6.585, 8.484], [2.496, 10.927, 9.691], [5.651, 7.801, 10.844], [6.435, 5.472, 0.464], [10.197, 10.594, 9.722], [4.905, 3.315, 0.657], [10.454, 6.225, 2.204], [6.863, 7.628, 1.882], [7.318, 1.041, 2.189], [9.808, 6.38, 6.088], [6.888, 10.159, 6.171], [3.208, 0.711, 3.24], [8.254, 7.307, 4.072], [2.251, 1.853, 1.149]], "Si": [[6.782, 7.067, 0.395], [0.441, 7.247, 9.673], [2.229, 1.938, 2.744], [3.242, 0.165, 4.781], [8.665, 7.334, 9.431], [11.044, 5.598, 0.756], [2.115, 6.142, 5.202], [4.571, 7.261, 9.681], [2.908, 9.015, 6.132], [0.304, 5.422, 3.079], [5.708, 4.423, 1.485], [6.591, 6.454, 7.538], [2.297, 9.428, 9.161], [8.753, 7.473, 5.658], [4.087, 4.354, 3.892], [10.8, 2.712, 8.513], [5.636, 9.786, 5.259], [7.525, 8.47, 3.122], [7.837, 2.562, 1.92], [8.721, 10.361, 9.072], [6.329, 3.796, 5.969], [4.908, 2.181, 10.843], [10.861, 0.388, 10.678], [5.035, 2.186, 8.047], [8.492, 10.428, 6.092], [2.529, 0.5, 0.003]]}}, "structure_relaxed_by_dft": {"cubic_cell_side_angstrom": 11.315, "positions_angstrom": {"Ca": [[9.415, 0.231, 2.935], [8.818, 4.821, 3.764], [5.105, 10.553, 9.882], [2.558, 4.743, 8.514], [2.38, 1.086, 7.942], [0.922, 2.872, 5.314], [11.029, 2.647, 1.214], [5.184, 11.302, 2.154], [8.71, 1.992, 6.587], [8.154, 4.139, 10.087]], "Mg": [[7.709, 0.767, 0.09], [11.199, 5.668, 7.312]], "O": [[1.352, 6.391, 3.772], [4.867, 11.121, 4.747], [8.377, 8.741, 8.766], [2.501, 10.042, 4.917], [10.044, 4.55, 0.03], [0.89, 0.065, 0.13], [7.817, 3.78, 5.421], [4.518, 8.914, 6.096], [0.712, 1.821, 3.25], [11.129, 1.975, 7.092], [0.847, 4.715, 1.637], [6.138, 9.01, 3.892], [1.423, 5.063, 6.172], [2.251, 7.567, 5.902], [7.284, 7.318, 6.39], [9.169, 2.896, 8.592], [0.279, 4.092, 8.564], [8.785, 11.02, 7.576], [3.58, 10.824, 0.681], [3.389, 1.7, 10.386], [9.24, 8.993, 5.832], [5.977, 5.063, 6.892], [2.592, 1.235, 5.725], [7.745, 6.125, 8.658], [6.235, 2.466, 6.927], [6.889, 3.83, 2.441], [11.252, 1.702, 9.773], [5.213, 3.601, 4.745], [10.98, 4.379, 4.09], [3.639, 8.607, 9.52], [4.679, 5.075, 2.539], [9.74, 0.729, 0.503], [5.704, 0.884, 0.035], [0.456, 6.672, 11.165], [8.225, 7.175, 10.958], [4.743, 0.596, 8.134], [2.878, 3.324, 3.447], [7.804, 2.709, 0.319], [8.417, 9.619, 2.646], [3.837, 5.889, 9.93], [7.492, 10.853, 9.945], [0.929, 8.778, 9.729], [5.418, 7.251, 8.26], [10.195, 6.959, 9.155], [2.3, 9.628, 7.502], [3.671, 2.974, 7.72], [3.578, 5.569, 4.809], [5.648, 2.768, 9.474], [8.897, 0.268, 5.098], [9.24, 2.746, 2.645], [1.26, 6.577, 8.465], [2.485, 10.913, 9.67], [5.646, 7.799, 10.801], [6.42, 5.453, 0.433], [10.16, 10.544, 9.711], [4.891, 3.3, 0.669], [10.412, 6.202, 2.198], [6.844, 7.592, 1.875], [7.292, 1.042, 2.205], [9.79, 6.353, 6.083], [6.878, 10.136, 6.158], [3.21, 0.737, 3.217], [8.25, 7.283, 4.057], [2.218, 1.861, 1.129]], "Si": [[6.77, 7.05, 0.384], [0.445, 7.23, 9.644], [2.215, 1.952, 2.726], [3.244, 0.181, 4.755], [8.646, 7.3, 9.391], [11.001, 5.581, 0.747], [2.112, 6.13, 5.195], [4.553, 7.242, 9.657], [2.885, 9.008, 6.107], [0.301, 5.402, 3.071], [5.698, 4.421, 1.477], [6.566, 6.428, 7.505], [2.279, 9.416, 9.132], [8.74, 7.452, 5.644], [4.077, 4.362, 3.876], [10.778, 2.707, 8.512], [5.624, 9.752, 5.252], [7.502, 8.438, 3.112], [7.821, 2.557, 1.925], [8.688, 10.322, 9.048], [6.311, 3.771, 5.935], [4.905, 2.173, 10.816], [10.823, 0.366, 10.669], [5.032, 2.17, 8.025], [8.483, 10.405, 6.077], [2.519, 0.502, 11.314]]}}, "run_times": ["melt and quench on the learned potential PET-MAD-S 1.6 (with VASP's single points, to correct its pressure), 6 runs (99 to 102 atoms): 6,705 to 8,545 s each on 4 vCPUs (AMD EPYC).", "r²SCAN+rVV10 relaxation in VASP, 6 runs (99 to 102 atoms): 300 to 1,084 s each on 16 vCPUs (AMD EPYC, Intel Xeon).", "r²SCAN response to a field in VASP, 4 runs (99 to 102 atoms): 829 to 2,389 s each on 16 vCPUs (AMD EPYC).", "r²SCAN response to a field in VASP (again, by damped steps, as the Born charges had missed their sum rule), 3 runs (99 to 102 atoms): 1,823 to 2,683 s each on 16 vCPUs (AMD EPYC).", "r²SCAN+rVV10 force constants in VASP, 4 runs (99 to 102 atoms): 527 to 805 s each on 16 vCPUs (AMD EPYC, Intel Xeon).", "r²SCAN+rVV10 elastic constants in VASP, 5 runs (99 to 102 atoms): 878 to 1,058 s each on 16 vCPUs (AMD EPYC, Intel Xeon).", "HSE06 levels in VASP, 4 runs (99 to 102 atoms): 174 to 400 s each on 16 vCPUs (AMD EPYC, Intel Xeon).", "r²SCAN optical spectrum in VASP, 4 runs (99 to 102 atoms): 427 to 696 s each on 16 vCPUs (AMD EPYC, Intel Xeon).", "r²SCAN+rVV10 elastic constants in VASP, with no result: 1,236 s on 16 vCPUs (AMD EPYC)."]}